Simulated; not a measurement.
{"conductor": "Mo (bcc)", "boundary": "Σ3 (110) twist boundary", "disorientation_deg": 60, "series": ["The resistance of grain boundaries in Mo (bcc): twist on (110)", "The resistance of the Σ3 (110) twist boundary in cubic conductors"], "method": "Landauer transmission at zero bias between two semi-infinite perfect crystals, from plane-wave PAW DFT in our DFT code, in r²SCAN, PBEsol and LAK (the meta-GGA of Lebeda, Aschebrock and Kümmel), all on one structure. The junction's potential comes from a slab of 69 atoms, with about 15 Å or more of each crystal, k-points that span 38 Å or more, a Gaussian smearing of 0.1 eV and no search for lower electronic states. The program then solved that slab again with Fermi–Dirac occupations at 300 K, on k-points that it chose for an error of 1% in the resistance (280 inequivalent ones in r²SCAN, where the table of runs counts the first run's). Each crystal's potential comes from a bulk run of its own. The plane waves fade out smoothly around 450 eV in r²SCAN, 300 eV in PBEsol and 570 eV in LAK. The conductance per area, G, is averaged over the electrons' energies at 300 K, with the atoms at rest, and is summed over 1,866 inequivalent k-points in r²SCAN, which the program refined. With G₁ and G₂ the perfect crystals' ballistic conductances, the specific resistance is 1/G − (1/G₁ + 1/G₂)/2, a formula that takes the arriving electrons' directions to be randomised. 1 fΩ m² is 10⁻¹⁵ Ω m².", "structure_found_by": "The clean boundary is flat, ordered and at 0 K. 2,604 trials on interatomic potentials, ranked by the learned potential PET-MAD, proposed its forms. r²SCAN relaxed the best in a periodic bicrystal, whose boundaries are about 15 Å apart, and this is the lowest that ended soundly, or the simplest that ties with it. It was then set between two perfect crystals at r²SCAN's lattice, which were held at the offset of that bicrystal's grains, and r²SCAN relaxed the 20 Å between them again, in a slab with about 7 Å or more of each.", "tests": "On 15 ordered grain boundaries in 11 conductors, 25 Å of each crystal in the slab changed the resistance by at most 0.5%. Relaxing a region about 10 Å thicker around each of those boundaries changed its resistance by at most 2%. As a second code, SIESTA with TBtrans repeated 200 of our smaller ordered boundaries in PBEsol, on the same structures and by the same formula. Of those, 95 had a guest, and 183 were drawn at random. It gave no result on 2 more. Our DFT code's whole resistance differed from SIESTA's by a median 1.3%, and by at most 20%.", "lab_check": "This method missed its lab check. As a share of what measured polycrystals show for each boundary crossed, which is itself uncertain by up to twofold, the median resistance of clean coincidence boundaries was about 90% in Al, 20% in Cu and 20% in Ni. Against less certain measurements it was about 50% in Au and 80% in Mo. Aluminium's coherent twin resisted 9 times as much as in its one measurement, in each of two programs. Earlier studies by this method missed too, as real boundaries in bulk metals resisted more than the calculated ones.", "results": {"r²SCAN": {"specific_resistance_fOhm_m2": 0.763, "conductance_per_fOhm_m2": 0.6152, "perfect_crystal's_ballistic_conductance_per_fOhm_m2": 1.16, "percent_of_channels_reflected": 47.0, "percent_that_must_reflect_for_want_of_a_channel_at_the_same_wavevector_of_this_cell": 11.0, "program's_estimate_of_the_k_sum's_error_in_the_conductance_percent": 0.6}, "PBEsol": {"specific_resistance_fOhm_m2": 0.738, "conductance_per_fOhm_m2": 0.6357, "perfect_crystal's_ballistic_conductance_per_fOhm_m2": 1.2, "percent_of_channels_reflected": 46.9, "percent_that_must_reflect_for_want_of_a_channel_at_the_same_wavevector_of_this_cell": 11.0, "program's_estimate_of_the_k_sum's_error_in_the_conductance_percent": 0.6}, "LAK": {"specific_resistance_fOhm_m2": 0.796, "conductance_per_fOhm_m2": 0.5908, "perfect_crystal's_ballistic_conductance_per_fOhm_m2": 1.11, "percent_of_channels_reflected": 47.0, "percent_that_must_reflect_for_want_of_a_channel_at_the_same_wavevector_of_this_cell": 11.0, "program's_estimate_of_the_k_sum's_error_in_the_conductance_percent": 0.7}}, "range_across_methods_as_percent_of_their_mean": 7.5, "resistivity_that_one_such_boundary_across_a_line_every_10_nm_would_add_uOhm_cm": {"r²SCAN": 7.63, "PBEsol": 7.38, "LAK": 7.96}, "copper_calculated_likewise": {"boundary": "Σ5 (210)[001] symmetric tilt boundary", "specific_resistance_fOhm_m2": {"r²SCAN": 0.142, "PBEsol": 0.14, "LAK": 0.146}, "this_boundary's_over_that": {"r²SCAN": 5.4, "PBEsol": 5.3, "LAK": 5.5}}, "the_boundary": {"about": "In r²SCAN, for the clean boundary in the periodic bicrystal. A bond joins atoms within 3.8 Å. An atom is disturbed if its neighbours lie, as a root mean square, over a tenth of the shortest bond from their places in either grain.", "lattice_constants_A": [3.151, 3.151, 3.151], "energy_J_m2": 0.673, "excess_volume_A3_per_A2": 0.07, "repeat's_area_A2": 21.1, "the_boundary's_plane_is": "no mirror or glide plane", "disturbed_atoms_per_nm2": 28.5, "net_bonds_missing_per_nm2": 0.0, "shortest_distances_A": {"bicrystal": {"Mo–Mo": 2.7}, "bulk": {"Mo–Mo": 2.73}}}, "its_electrons": {"method": "r²SCAN", "percent_reflected_at_0.15_eV_below_the_Fermi_level_at_it_and_0.15_eV_above": [48, 47, 46], "least_and_most_Bader_charge_e": {"between_the_crystals": {"Mo": [-0.02, 0.03]}, "in_the_lower_crystal": {"Mo": 0.01}}}, "structure": {"repeat_in_the_plane_A": [[7.7178, 0.0, 0.0], [0.0, 2.7287, 0.0]], "lower_crystal": {"fills_the_heights_below_A": 3.385, "vectors_A": [[0.0, -2.7287, 0.0], [2.5726, 0.9096, 0.0], [-1.2863, 0.9096, 2.2279]], "atoms_A": [["Mo", 5.145, 0.455, 6.726]]}, "atoms_between_A": [["Mo", 6.432, 2.273, 4.5], ["Mo", 1.286, 0.453, 4.5], ["Mo", 3.859, 1.362, 4.501], ["Mo", 5.144, 0.452, 6.725], ["Mo", 0.0, 1.361, 6.726], ["Mo", 2.574, 2.271, 6.726], ["Mo", 1.288, 0.447, 8.953], ["Mo", 6.431, 2.272, 8.954], ["Mo", 3.859, 1.359, 8.96], ["Mo", 0.001, 1.36, 11.166], ["Mo", 2.574, 2.269, 11.179], ["Mo", 5.144, 0.445, 11.179], ["Mo", 6.44, 2.281, 13.373], ["Mo", 1.28, 0.437, 13.377], ["Mo", 3.86, 1.347, 13.442], ["Mo", 0.0, 1.321, 15.672], ["Mo", 5.137, 2.231, 15.739], ["Mo", 2.582, 0.387, 15.742], ["Mo", 6.431, 0.397, 17.936], ["Mo", 1.283, 2.223, 17.936], ["Mo", 3.858, 1.308, 17.95], ["Mo", -0.002, 1.308, 20.154], ["Mo", 2.568, 0.396, 20.16], ["Mo", 5.146, 2.22, 20.162], ["Mo", 1.282, 2.215, 22.391], ["Mo", 3.856, 1.306, 22.391], ["Mo", 6.43, 0.396, 22.391]], "upper_crystal": {"fills_the_heights_above_A": 23.505, "vectors_A": [[2.5726, -0.9096, 0.0], [0.0, 2.7287, 0.0], [-1.2863, -0.9096, 2.2279]], "atoms_A": [["Mo", 1.282, -0.515, 22.391]]}}, "run_times": ["r²SCAN relaxation between two leads, in our DFT code (45 atoms): 91 s on 16 vCPUs (AMD EPYC).", "r²SCAN transmission in our DFT code (69 atoms): 3,441 s on 32 vCPUs (AMD EPYC).", "PBEsol transmission in our DFT code (69 atoms): 2,643 s on 32 vCPUs (AMD EPYC).", "LAK transmission in our DFT code (69 atoms): 19,874 s on 32 vCPUs (AMD EPYC)."]}